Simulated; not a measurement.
{"formula": "Ag2CrF6", "space_group": "P-1", "property": "band gap", "method": {"name": "HSE06, without phonons or spin–orbit coupling", "program": "dft", "known_error": "In our tests on 44 magnetic insulators of 3d metals, HSE06 missed the measured gap, mostly an edge of absorption, by 0.7 eV on average, and was usually too wide."}, "notes": ["The least direct gap is taken within one spin.", "HSE06 can hold up moments and open a false gap in a compound that is really a metal, as many with one d electron or a mixed valence are.", "Coordinates of k are in the reciprocal axes of the conventional cell.", "The remaining notes are on the crystal's structure and ground state.", "r²SCAN+U can choose the wrong magnetic order, or give one to a crystal that really has none.", "With a U, an order of the d orbitals can distort a crystal far more than it really does."], "caution": "The crystal's structure or ground state is in some doubt; see the notes after the results.", "values": {"band_gap_eV": 1.45, "gap_type": "indirect", "valence_top_at": "zone-boundary point k = (0, 0.5, −0.5)", "conduction_bottom_at": "zone-boundary point k = (0.5, −0.5, 0)", "least_direct_gap_eV": 1.56, "least_direct_gap_at": "zone-boundary point k = (0, 0.5, −0.5)", "sizes_of_the_largest_moments_within_atomic_spheres_μB": {"Cr": 1.7}}, "structure": {"cell": {"a": 4.797, "b": 4.957, "c": 5.663, "alpha": 108.83, "beta": 105.2, "gamma": 94.33}, "sites": [["Ag", "2i", 0.3634, 0.3655, 0.6413], ["Cr", "1a", 0, 0, 0], ["F", "2i", 0.1062, 0.7606, 0.7243], ["F", "2i", 0.2471, 0.3113, 0.0097], ["F", "2i", 0.2963, 0.9447, 0.2527]], "relaxed_in": "r²SCAN+U (U = 1 eV on Cr)", "starting_structure": "a calculated one, made by putting other elements into a structure from the Materials Project or the Crystallography Open Database and relaxing it with the learned potential PET-OMat"}, "ground_state": {"method": "r²SCAN+U", "program": "dft", "energy_above_hull_meV_per_atom": 19, "band_gap_eV": 0.0, "magnetic_order": "ferromagnetic", "kind_of_order_is_decided_in_this_method": false}, "notes_on_the_results": {"notes": ["Both edges belong to the majority spin.", "The structure was relaxed as a metal's, since r²SCAN+U leaves it no gap.", "The remaining notes are on the crystal's structure and ground state.", "The crystal's relaxation began in space group P-31m with 9 atoms in the primitive cell, and didn't keep that symmetry.", "The magnetic order is undecided, since the lowest states are too close to rank with confidence.", "The crystal comes out as a metal with its U, which suits insulators: a U favours moments, and an order of charges or orbitals that would open a gap can be missed."]}, "run_times": {"this_property": ["HSE06 single point with band energies, 2 runs (9 atoms, 128 k-points, spin-polarised): 65 s (bands at 4 k-points) and 67 s (bands at 7 k-points) on 16 vCPUs (AMD EPYC)."]}}